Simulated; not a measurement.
{"material": "I4/mcm Nb₅Ge₃(110) on I4/mmm NbGa₃(101)", "family": "joints between two conductors", "design": {"substrate": "NbGa3", "film": "Nb5Ge3", "fit": 1}, "method": "One abrupt interface between two stoichiometric slabs in vacuum, at 0 K, with the film strained to the substrate. Indices are on the axes of each space group's standard setting. Each crystal was relaxed beforehand in r²SCAN+rVV10 in VASP. The learned potential PET-MAD ranked its faces and endings, and with D3 chose the arrangement, and but for magnetic metals and some other magnets set the film's thinning and inner displacements and each slab's far face, which DFT holds as they are. r²SCAN+rVV10 in our DFT code (PAW, 480 eV, dipole correction) relaxed up to 6 Å on each side of the interface, and the same atoms of each slab alone, for up to three pairs of endings. The values are those of the pair with the highest work of separation less the cost of its two cuts, which is the potential's less what the bare slabs gain in DFT.", "check_against_measurements": {"summary": "The works were compared with published values for 30 pairs. The 6 pairs of solid elements, whose values rest on estimated surface energies, were 0.27 J/m² off (root mean square), but the 24 of a metal on a carbide, nitride or boride, mostly measured as liquid drops and then raised by 28% (the median by which the solid metals' calculated surface energies exceed their liquids' measured surface tensions), were 1.3 J/m² too high on average, and their differences hardly beat predicting none (1.15 against 1.26 J/m²). The work functions of 41 faces, nearly all of elements, were 0.31 eV off, and 0.11 eV too low on average. Works between other compounds, and the distance, are unchecked. About a fifth of the library was added after this comparison: most of its magnets, ordered alloys and semimetals, every crystal of over 24 atoms, and those with Pr, Nd or a noble gas.", "properties": {"work of separation": {"bar": "missed, with an error in a change of 1.18 J/m², against a bar of 0.45 and 1.44 for predicting no change", "least_change_taken_as_resolved": "1.45 J/m²"}, "contact potential": {"bar": "missed, with an error in a change of 0.41 eV, against a bar of 0.30 and 0.82 for predicting no change", "least_change_taken_as_resolved": "0.45 eV"}}}, "warnings": ["Nothing tests whether the two crystals would react, or whether this interface could be grown. Other faces, endings or oxygen contents can give very different values."], "substrate": {"formula": "NbGa3", "space_group": "I4/mmm", "lattice_lengths_A": [3.779, 3.779, 8.69], "face": "(101)", "cells_in_the_ending": 1, "outer_planes_before_relaxing": "Ga, Nb at 0.9 Å, Ga at 1.7 Å, Ga at 2.6 Å", "bare_work_function_eV": 4.55}, "film": {"formula": "Nb5Ge3", "space_group": "I4/mcm", "lattice_lengths_A": [10.162, 10.162, 5.123], "face": "(110)", "cells_in_the_ending": 1, "outer_planes_before_relaxing": "Nb₂Ge, Nb₂ at 1.1 Å, Nb₂Ge₂ at 2.5 Å", "note": "The lattice lengths are the unstrained crystal's, and the bare levels the strained film's.", "bare_work_function_eV": 3.97}, "fit": "1 cell of Nb₅Ge₃(110) on 2 of NbGa₃(101), with [001] along [11-1], in 35.8 Å² and 64 atoms; the film is strained by +0.6% and −3.3% in the plane and +1.1% along its normal", "values": {"work_of_separation_J_per_m2": 3.78, "shortest_distance_across_A": 2.54, "contact_potential_eV": -0.58}, "standard_errors": {"work_of_separation_J_per_m2": 0.04, "contact_potential_eV": 0.14}, "definitions": {"work_of_separation_J_per_m2": "The energy to part the interface into two relaxed slabs, with the film still strained.", "shortest_distance_across_A": "The shortest distance between an atom of the substrate and one of the film.", "contact_potential_eV": "The film's work function less the substrate's, on the bare faces that join.", "standard_errors": "Rough allowances for tied endings, a field in a slab, charge in r²SCAN's bands or a semimetal's gap on the k-mesh. They aren't statistical, and leave out the method's own error."}, "search": ["the learned potential PET-MAD, with D3's dispersion, relaxed 48 placings of 6 pairs of endings, and has a work of separation of 4.06 J/m² for this one", "NbGa₃ ends, before relaxing and in one cell of its face, in Ga, Nb at 0.9 Å, Ga at 1.7 Å, Ga at 2.6 Å", "Nb₅Ge₃ ends, before relaxing and in one cell of its face, in Nb₂Ge, Nb₂ at 1.1 Å, Nb₂Ge₂ at 2.5 Å"], "other_endings": ["in the same DFT with NbGa₃ ending in Ga, Ga at 0.9 Å, Nb at 1.7 Å, Ga at 2.6 Å, which ranks 0.07 J/m² behind: contact potential −0.31 eV and work of separation 3.70 J/m² (its joined cell's furthest atom, of Ga, moved 1.62 Å; less sure, for a rearranged joined cell)", "in the same DFT with Nb₅Ge₃ ending in Ge, Nb₂Ge at 1.1 Å, Nb₂ at 2.1 Å, which ranks 0.25 J/m² behind: contact potential +0.12 eV and work of separation 3.47 J/m² (its joined cell's furthest atom, of Ga, moved 1.32 Å; less sure, for a rearranged joined cell)", "another pair of endings ties with the first, in this ranking or in the potential's alone, so its values could have come first"], "bonding": "shortest distance across 2.54 Å (Nb–Ga, the film's atom first); contacts within 1.17 times their covalent radii and 0.7 Å of both atoms' shortest: Nb–Ga 22.3 per nm² at 2.54–3.13 Å, Ge–Nb 2.8 per nm² at 2.64 Å, Ge–Ga 2.8 per nm² at 2.73 Å, Nb–Nb 8.4 per nm² at 2.98–3.12 Å", "structure": {"cell_A": [[-1.889, 4.738, 0.0], [-5.668, -4.738, 0.0], [0.0, 0.0, 40.96]], "symbols": "Ga Ga Nb Ga Ga Ga Nb Ga Ga Ga Nb Ga Ga Ga Nb Ga Ga Ga Nb Ga Ga Ga Nb Ga Ga Ga Nb Ga Ga Ga Nb Ga Ge Ge Nb Nb Ge Nb Nb Nb Nb Ge Ge Nb Nb Ge Nb Nb Ge Ge Nb Nb Ge Nb Nb Nb Nb Ge Ge Nb Nb Ge Nb Nb", "substrate_atoms": 32, "positions_from_the_learned_potential_A": [[-1.88, 3.71, 6.69], [-5.67, -2.68, 7.34], [-1.89, 0.2, 8.3], [-1.89, 2.94, 9.23], [-5.67, -3.78, 10.02], [-5.67, -1.02, 10.92], [-1.89, 1.72, 11.79], [-1.89, 4.47, 12.65], [-5.67, -2.26, 13.52], [-1.91, 0.49, 14.34], [-1.88, 3.22, 15.25], [-5.64, -3.54, 16.05], [-5.69, -0.86, 17.03], [-1.74, 1.9, 17.92], [-3.82, -0.02, 18.68], [-5.6, -2.14, 19.65], [-3.77, -1.03, 6.69], [-3.78, 2.05, 7.34], [-5.67, 0.2, 8.3], [-3.78, -1.8, 9.23], [-3.78, 0.95, 10.02], [-1.89, -1.02, 10.92], [-3.78, -3.01, 11.79], [-3.78, -0.27, 12.65], [-3.78, 2.48, 13.52], [-5.64, 0.47, 14.39], [-3.79, -1.51, 15.27], [-3.79, 1.29, 16.15], [-1.86, -0.55, 16.88], [-3.89, -2.89, 17.86], [-7.43, -0.1, 18.91], [-3.8, 2.84, 18.94], [-5.55, -2.48, 34.27], [-6.49, -0.11, 34.21], [-4.08, -0.59, 33.13], [-1.35, 0.36, 33.13], [-3.66, 2.26, 33.07], [-1.32, 3.08, 32.05], [-4.12, -3.31, 32.05], [-3.17, 1.1, 30.63], [-2.26, -1.32, 30.63], [-4.9, -0.9, 30.62], [-0.53, 0.68, 30.61], [-4.13, -3.32, 29.14], [-1.3, 3.1, 29.14], [-3.66, 2.26, 28.23], [-1.38, 0.34, 28.07], [-4.05, -0.57, 28.07], [-6.5, -0.11, 26.99], [-5.55, -2.48, 26.99], [-4.99, 1.8, 25.94], [-2.32, 2.71, 25.94], [-2.71, -0.11, 25.77], [-0.36, 0.72, 24.83], [-5.07, -0.94, 24.85], [-2.21, -1.28, 23.38], [-3.22, 1.05, 23.38], [-3.97, -3.24, 23.4], [-1.46, 3.06, 23.41], [-5.15, -0.87, 21.87], [-5.93, -4.02, 21.84], [-2.62, -0.2, 21.0], [-2.3, 2.56, 20.96], [-5.18, 1.76, 20.84]], "relaxed_positions_A": [[-1.88, 3.71, 6.69], [-5.67, -2.68, 7.34], [-1.89, 0.2, 8.3], [-1.89, 2.94, 9.23], [-5.67, -3.78, 10.02], [-5.67, -1.02, 10.92], [-1.89, 1.72, 11.79], [-1.89, 4.47, 12.65], [-5.67, -2.26, 13.52], [-1.91, 0.49, 14.35], [-1.88, 3.21, 15.27], [-5.64, -3.53, 16.06], [-5.69, -0.87, 17.05], [-1.76, 1.91, 17.94], [-3.84, -0.02, 18.7], [-5.58, -2.15, 19.68], [-3.77, -1.03, 6.69], [-3.78, 2.05, 7.34], [-5.67, 0.2, 8.3], [-3.78, -1.8, 9.23], [-3.78, 0.95, 10.02], [-1.89, -1.02, 10.92], [-3.78, -3.01, 11.79], [-3.78, -0.27, 12.65], [-3.78, 2.48, 13.52], [-5.65, 0.47, 14.39], [-3.79, -1.51, 15.27], [-3.8, 1.29, 16.16], [-1.87, -0.55, 16.91], [-3.89, -2.9, 17.88], [-7.46, -0.11, 18.91], [-3.83, 2.83, 18.98], [-5.54, -2.5, 34.34], [-6.48, -0.13, 34.28], [-4.07, -0.61, 33.2], [-1.34, 0.34, 33.2], [-3.65, 2.24, 33.14], [-1.31, 3.06, 32.12], [-4.11, -3.33, 32.12], [-3.16, 1.07, 30.7], [-2.25, -1.34, 30.7], [-4.89, -0.93, 30.69], [-0.52, 0.65, 30.68], [-4.12, -3.34, 29.21], [-1.29, 3.07, 29.21], [-3.65, 2.23, 28.3], [-1.37, 0.32, 28.14], [-4.04, -0.59, 28.14], [-6.49, -0.13, 27.06], [-5.54, -2.5, 27.06], [-5.0, 1.79, 25.99], [-2.3, 2.68, 25.98], [-2.7, -0.13, 25.82], [-0.36, 0.71, 24.88], [-5.06, -0.98, 24.9], [-2.22, -1.31, 23.42], [-3.2, 1.03, 23.42], [-3.96, -3.27, 23.45], [-1.46, 3.05, 23.43], [-5.11, -0.91, 21.92], [-5.94, -4.01, 21.9], [-2.61, -0.24, 21.03], [-2.28, 2.52, 20.97], [-5.14, 1.7, 20.89]], "largest_force_eV_per_A": 0.033}, "run_times": ["structure search with the learned potential PET-MAD and D3 (64 atoms): 171 s on 16 vCPUs (AMD EPYC).", "r²SCAN+rVV10 relaxation of a slab in our DFT code, 7 runs (32 to 64 atoms): 38 to 100 s each on 16 vCPUs (AMD EPYC, Intel Xeon).", "r²SCAN+rVV10 single point of a slab in our DFT code, 7 runs (32 to 64 atoms): 27 to 191 s each on 16 vCPUs (AMD EPYC, Intel Xeon)."]}